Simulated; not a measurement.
{"material": "amorphous Hf₅₂Si₂₈La₁₄Ti₆ oxide", "nominal_atomic_percent": {"Hf": 17.75, "La": 4.78, "O": 65.87, "Si": 9.56, "Ti": 2.05}, "how_its_cells_were_made": "The learned potential PET-MAD-S 1.6 cooled 6 melts of about 100 atoms (starting temperature 4300 to 4500 K) at 94 to 98 K/ps, with its pressure corrected to DFT's, to 45% of their starting temperature, and then to 300 K in a few ps. VASP, in r²SCAN+rVV10 without spin, then relaxed each glass's atoms and volume at 0 K. Springs kept the hot anions from pairing. So fast a quench leaves more disorder than a real glass has, and the composition may really crystallise or unmix.", "cell": "Number 4 of 6. One cell's values scatter about the glass's.", "atoms_in_the_cell": {"Hf": 17, "La": 6, "O": 65, "Si": 9, "Ti": 2}, "structure": {"method": "A learned potential's quench, last relaxed in r²SCAN+rVV10 by our DFT code.", "cubic_cell_side_angstrom": 10.857, "positions_angstrom": {"Hf": [[3.56, 10.15, 2.5], [10.18, 4.48, 4.27], [6.73, 6.13, 0.51], [3.57, 7.12, 1.19], [6.99, 9.61, 4.72], [1.43, 7.09, 3.9], [5.67, 9.76, 10.43], [2.16, 1.58, 4.18], [7.73, 4.04, 6.64], [0.0, 10.08, 2.18], [6.31, 7.49, 7.81], [9.64, 2.67, 1.29], [8.88, 8.62, 10.04], [6.51, 5.13, 3.47], [7.36, 0.32, 1.79], [9.49, 1.4, 4.37], [10.14, 8.88, 5.72]], "La": [[3.1, 4.74, 9.54], [3.29, 4.8, 5.73], [4.69, 2.7, 1.49], [4.03, 10.22, 6.24], [0.13, 2.63, 7.41], [7.98, 0.47, 7.7]], "O": [[10.77, 7.16, 6.5], [4.63, 8.99, 8.78], [2.26, 8.65, 7.9], [5.21, 5.78, 4.89], [3.08, 8.06, 3.03], [2.0, 2.6, 8.84], [0.34, 10.12, 6.93], [5.33, 0.3, 1.28], [9.96, 1.12, 9.03], [2.65, 3.92, 0.86], [2.03, 5.97, 2.22], [7.59, 5.07, 9.95], [2.7, 7.28, 10.11], [10.57, 8.54, 8.92], [6.27, 10.8, 6.26], [5.69, 3.26, 3.57], [10.15, 10.06, 0.1], [9.27, 0.6, 2.42], [4.22, 6.65, 8.02], [6.96, 1.02, 3.94], [2.27, 2.06, 6.32], [1.39, 5.09, 7.59], [2.99, 1.22, 2.37], [4.1, 3.52, 7.63], [9.06, 3.04, 3.24], [3.01, 7.16, 5.26], [4.77, 5.95, 0.1], [4.36, 1.45, 4.84], [7.95, 8.81, 8.11], [0.36, 3.89, 2.42], [7.6, 10.0, 0.12], [7.74, 6.57, 2.43], [1.3, 10.64, 9.38], [9.95, 5.72, 8.7], [8.07, 4.82, 4.72], [6.63, 7.85, 10.06], [9.91, 4.17, 10.83], [9.89, 4.65, 6.46], [8.88, 2.2, 6.24], [7.06, 5.8, 7.34], [0.39, 8.82, 4.13], [7.28, 9.47, 2.8], [4.99, 9.38, 4.0], [4.36, 8.9, 0.86], [2.79, 3.63, 3.48], [4.08, 1.03, 7.99], [10.19, 6.4, 3.45], [6.12, 0.58, 9.32], [1.18, 5.3, 4.77], [0.22, 2.69, 4.95], [7.24, 2.84, 8.29], [5.13, 6.69, 2.6], [7.83, 2.07, 0.85], [6.26, 2.91, 5.94], [5.85, 8.17, 5.94], [1.81, 9.7, 1.61], [8.52, 8.02, 4.6], [8.88, 10.46, 5.39], [0.41, 0.58, 3.72], [6.44, 4.5, 1.58], [9.63, 8.49, 2.07], [4.88, 3.12, 10.08], [0.27, 1.44, 0.59], [2.67, 10.49, 4.4], [9.07, 6.81, 0.01]], "Si": [[8.96, 7.44, 3.08], [1.92, 4.3, 2.25], [3.42, 7.86, 8.77], [9.18, 5.37, 10.07], [0.03, 0.46, 10.19], [10.8, 5.77, 7.31], [5.84, 2.04, 4.65], [0.88, 9.45, 8.33], [3.08, 2.23, 7.71]], "Ti": [[5.58, 2.25, 8.73], [4.58, 7.51, 4.27]]}}, "density": {"method": "The volume that VASP's r²SCAN+rVV10 gave after the learned potential's quench.", "known_error": "It was 4% from the measured density (root mean square) in 45 oxide glasses and dense films.", "g_per_cm3": 6.82}, "thermal_conductivity": {"method": "Calculated by the harmonic theory of Allen and Feldman, in r²SCAN+rVV10 without spin, by our plane-wave PAW DFT code. That relaxed the cell's atoms again at its volume, to 0.003 eV/Å, and found its force constants by perturbation theory, at 500 eV and Γ. They were interpolated to 4×4×4 wavevectors, with the long-ranged forces of the Born charges. A mode's diffusivity sums its couplings to the others by the heat flux, and we gave that sum's delta function a Gaussian's standard deviation of 1.2 meV, which is four spacings of the lower half of the modes. The modes have Bose–Einstein statistics, and the structure is frozen at every temperature. Anharmonicity, the long free paths of sound waves, any electrons' heat and a film's interfaces are left out.", "known_error": "It usually reads low, and it failed its check on films. For about 55 bulk oxide glasses at room temperature, it gave a median 0.8 of the measured value, and 0.65 to 1.1 for eight in ten. About a quarter of those were measured as diffusivities, which we multiplied by our own heat capacities. For 19 oxide and nitride films the median was 0.8 too, but that range was 0.5 to 1.6, and it predicted the changes between one laboratory's films no better than assuming none. In–Zn and In–Ga–Zn oxides read 0.45 to 0.75, and no oxide of Hf or Zr could be checked. Other temperatures are nearly unchecked, and the cold values can be much lower still, as Si₃N₄'s was at 100 K.", "at_300_k_w_per_m_k": 0.685, "along_x_y_and_z_at_300_k_w_per_m_k": [0.695, 0.704, 0.657], "by_temperature_w_per_m_k": {"100 K": 0.35, "150 K": 0.473, "200 K": 0.567, "250 K": 0.635, "300 K": 0.685, "400 K": 0.75, "500 K": 0.787, "600 K": 0.81}}, "dielectric_response": {"method": "Perturbation theory in r²SCAN+rVV10 by our DFT code, on a shifted 2×2×2 mesh, with the ions' part from the harmonic modes at Γ. One soft mode can dominate that part in a cell.", "known_error": "These weren't themselves checked against measurements. In 356 oxide cells both constants were a median 2% above those of a method in VASP, whose static constant erred by about 25% against measured oxides. That one was 1.6 to 1.8 times too high for five of nine films with much La or Zr, and only 0.4 to 0.6 of the four highest measured constants, those of Nb₂O₅, SrTa₂O₆, LaLuO₃ and a bismuth borate.", "electronic_dielectric_constant": 3.82, "static_dielectric_constant": 14.6, "mean_born_charges_e": {"Hf": 4.78, "La": 4.16, "O": -2.24, "Si": 3.47, "Ti": 4.17}}, "run_times": ["r²SCAN+rVV10 relaxation, perturbation theory with a field and Allen–Feldman sums in our DFT code (99 atoms): 777 s on 16 vCPUs (AMD EPYC)."]}